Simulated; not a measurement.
{"formula": "CaCuAsO4", "space_group": "Imma", "property": "elastic stiffness", "method": {"name": "r²SCAN, from the stresses under strains of about 1% with the atoms relaxed, at 0 K", "program": "dft", "known_error": "In our tests of r²SCAN on semiconductors and insulators without moments, the bulk modulus was typically 6% from the measured one (167 crystals), and the shear modulus 4%, mostly too high (57)."}, "notes": ["The constants are the independent ones, in Voigt's notation, with x along a and y in the plane of a and b.", "The first three moduli are a polycrystal's, as Hill's means of Reuss's and Voigt's bounds, and they give the sound speeds and the Debye temperature. The hydrostatic bulk modulus is a single crystal's, in the limit of zero pressure. The minimum conductivity is Cahill's estimate of what vibrations alone would carry in the same solid fully disordered, at high temperature, and isn't the crystal's.", "An elastically stable crystal can still have unstable vibrations.", "The remaining notes are on the crystal's structure and ground state.", "r²SCAN binds monovalent Cu in oxides too weakly against divalent Cu and the metal, by about 0.1 eV for each Cu atom in our test against measurement. So it makes Cu₂O unstable against CuO and Cu, though the real one is stable.", "r²SCAN puts Cu's and Ag's filled d levels too high, so such a compound's gap is typically 0.8 to 1.5 eV too narrow, and can close."], "structure": {"cell": {"a": 5.829, "b": 7.667, "c": 8.002}, "sites": [["Ca", "4a", 0, 0, 0], ["Cu", "4c", 0.25, 0.25, 0.25], ["As", "4e", 0, 0.25, 0.6052], ["O", "8h", 0, 0.0644, 0.713], ["O", "8i", 0.2453, 0.25, 0.4807]], "relaxed_in": "r²SCAN", "starting_structure": "a calculated one from the Alexandria database"}, "values": {"bulk_modulus_GPa": 88.5, "shear_modulus_GPa": 38.3, "young_modulus_GPa": 101, "poisson_ratio": 0.31, "elastically_stable": true, "elastic_constants_GPa": {"C11": 133, "C12": 57.2, "C13": 63.5, "C22": 95.7, "C23": 65.7, "C33": 260, "C44": 34.0, "C55": 38.7, "C66": 31.4}, "density_g_per_cm3": 4.5, "hydrostatic_bulk_modulus_GPa": 81.3, "bulk_modulus_bounds_GPa": [81.3, 95.7], "shear_modulus_bounds_GPa": [35.7, 41.0], "universal_anisotropy_index": 0.91, "bulk_over_shear_modulus": 2.31, "young_moduli_along_x_y_z_GPa": [96.4, 64.7, 209], "linear_compressibilities_along_x_y_z_per_TPa": [3.81, 7.47, 1.03], "longitudinal_sound_speed_km_per_s": 5.57, "transverse_sound_speed_km_per_s": 2.92, "mean_sound_speed_km_per_s": 3.26, "debye_temperature_K": 416, "minimum_lattice_thermal_conductivity_W_per_m_K": 1.2}, "ground_state": {"method": "r²SCAN", "program": "dft", "energy_above_hull_meV_per_atom": 87, "magnetic_order": "none"}, "run_times": {"this_property": ["r²SCAN relaxation in a fixed cell for the elastic constants, 7 runs (14 atoms, 96 k-points): from 8 s to 16 s (both of those: 5 steps) on 16 vCPUs, summing to 83 s."]}}